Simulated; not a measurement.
{"formula": "Ti3Au2Al3", "space_group": "Pmmm", "property": "plasma frequency and Fermi velocity", "method": {"name": "r²SCAN", "program": "The DFT code and BoltzTraP2 26.3.1", "known_error": "In our tests on 28 metals, its plasma frequencies missed the measured ones by 13% in the median and were mostly too high, most of all in the magnets Fe and FeSn, at 1.7 and 2.6 times the measured."}, "notes": ["BoltzTraP2 interpolated the bands from 351 irreducible k-points. The sums over the Fermi surface are at 300 K, without spin–orbit coupling. The plasma frequency is Drude's, unscreened. All electrons are taken to have one mean free path λ, which isn't calculated. Correlations that make electrons heavier are left out.", "These are the figures of the magnetic order that is given, and can change much with that order.", "The remaining notes are on the crystal's structure and ground state.", "r²SCAN can give a metal moments that are too large, or that the real one lacks, and can choose the wrong order."], "values": {"plasma_frequency_eV": 2.63, "rms_fermi_velocity_1e5_m_per_s": 3.22, "resistivity_times_mean_free_path_1e-16_ohm_m2": 26.2, "lowest_plasma_frequency_eV": 2.19, "highest_plasma_frequency_eV": 3.22, "resistivity_times_mean_free_path_along_best_axis_1e-16_ohm_m2": 17.7, "resistivity_times_mean_free_path_along_worst_axis_1e-16_ohm_m2": 43.9}, "structure": {"cell": {"a": 4.053, "b": 4.117, "c": 7.7}, "sites": [["Ti", "1a", 0, 0, 0], ["Ti", "2s", 0.5, 0, 0.2531], ["Au", "2r", 0, 0.5, 0.2522], ["Al", "1c", 0, 0, 0.5], ["Al", "1f", 0.5, 0.5, 0], ["Al", "1h", 0.5, 0.5, 0.5]], "relaxed_in": "r²SCAN", "starting_structure": "a calculated one from the Alexandria database"}, "ground_state": {"method": "r²SCAN", "program": "dft", "energy_above_hull_meV_per_atom": 12, "magnetic_order": "antiferromagnetic"}, "notes_on_the_results": {"notes": ["The plasma frequency is 3.22 eV along a, 2.37 along b and 2.19 along c, with a root mean square of 2.63. On their own k-mesh, these sums have 0.41 states per eV and atom at the Fermi level.", "The resistivity times λ is 17.7 × 10⁻¹⁶ Ω m² along a, 28.4 along b and 43.9 along c, with a harmonic mean of 26.2."]}, "run_times": {"this_property": ["r²SCAN single point with band energies, 5 runs (16 atoms, 336 k-points, spin-polarised): from 27 s (bands at 60 k-points) to 76 s (bands at 320 k-points) on 16 vCPUs (AMD EPYC), summing to 4.4 min.", "BoltzTraP2, band interpolation and Boltzmann transport, 3 runs (16 atoms, 16 bands): from 6 s (60 irreducible k-points) to 9 s (351 irreducible k-points) on 4 vCPUs (AMD EPYC), summing to 21 s.", "Together these used 71 vCPU-minutes."]}}